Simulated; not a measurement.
{"formula": "SrPtGe3", "space_group": "I4mm", "property": "shifts of the vibrations at Γ with pressure", "method": {"name": "harmonic modes at Γ, from force constants by perturbation theory in r²SCAN, in cells with 2% less and more volume, with the shape and atoms relaxed", "program": "The DFT code, with our own scripts for the modes and their slopes", "known_error": "In our only test on a metal, Sb, the slope was nearly twice the measured one, while in 14 insulators without moments, half of 62 measured slopes, all under 10 cm⁻¹ per GPa, were met within 0.4."}, "notes": ["A Grüneisen parameter is −d ln ν/d ln V, and a slope is that times the frequency over the bulk modulus, both at zero pressure and 0 K.", "In our tests, two codes' Grüneisen parameters differed by up to 0.15 for lines above 170 cm⁻¹, and mostly by up to 0.4 for those from 90 to 150, and none under 90 was compared. For a line near 90 cm⁻¹ that pressure softens fast, they were −5.9 and −4.4.", "In our tests on 20 non-magnetic metals in r²SCAN, 1.5 times the k-points along each axis changed the highest line's Grüneisen parameter by 3% or less in 18, and by 10 and 14% in the other two.", "The k-points can move a metal's low modes far: in our tests a denser mesh raised one by half in one metal, and made a large imaginary one real in another.", "The values leave out spin–orbit coupling."], "caution": "Some of these results are doubtful; see the notes after them.", "structure": {"cell": {"a": 4.504, "c": 10.152}, "sites": [["Sr", "2a", 0, 0, 0], ["Pt", "2a", 0, 0, 0.3534], ["Ge", "2a", 0, 0, 0.5973], ["Ge", "4b", 0, 0.5, 0.244]], "relaxed_in": "r²SCAN", "starting_structure": "a calculated one from the Materials Project"}, "values": {"highest_mode_slope_cm-1_per_GPa": 4.2, "highest_mode_gruneisen_parameter": 1.65, "least_gruneisen_parameter_of_modes_from_50_cm-1": 1.2, "modes": [{"frequency_cm-1": 93, "symmetry": "E", "allowed_in": "Raman and infrared", "gruneisen_parameter": 1.2, "slope_cm-1_per_GPa": 1.2, "kinetic_energy_and_motion": "Pt 41%, Ge 31%, Sr 28%"}, {"frequency_cm-1": 113, "symmetry": "E", "allowed_in": "Raman and infrared", "gruneisen_parameter": 2.0, "slope_cm-1_per_GPa": 2.6, "kinetic_energy_and_motion": "Ge 56%, Sr 43%"}, {"frequency_cm-1": 115, "symmetry": "A1", "allowed_in": "Raman and infrared", "gruneisen_parameter": 1.9, "slope_cm-1_per_GPa": 2.4, "kinetic_energy_and_motion": "Sr 71%, Pt 24%"}, {"frequency_cm-1": 150, "symmetry": "B1", "allowed_in": "Raman", "gruneisen_parameter": 1.5, "slope_cm-1_per_GPa": 2.5, "kinetic_energy_and_motion": "Ge 100%"}, {"frequency_cm-1": 153, "symmetry": "E", "allowed_in": "Raman and infrared", "gruneisen_parameter": 2.2, "slope_cm-1_per_GPa": 3.7, "kinetic_energy_and_motion": "Ge 88%"}, {"frequency_cm-1": 182, "symmetry": "A1", "allowed_in": "Raman and infrared", "gruneisen_parameter": 2.09, "slope_cm-1_per_GPa": 4.3, "kinetic_energy_and_motion": "Ge 56%, Pt 37%; stretches Pt–Ge"}, {"frequency_cm-1": 209, "symmetry": "E", "allowed_in": "Raman and infrared", "gruneisen_parameter": 1.92, "slope_cm-1_per_GPa": 4.5, "kinetic_energy_and_motion": "Ge 81%, Pt 19%; stretches Pt–Ge"}, {"frequency_cm-1": 227, "symmetry": "A1", "allowed_in": "Raman and infrared", "gruneisen_parameter": 1.65, "slope_cm-1_per_GPa": 4.2, "kinetic_energy_and_motion": "Ge 95%; stretches Pt–Ge"}], "bulk_modulus_GPa": 89, "percent_change_of_axes_for_1_percent_of_volume": {"a": 0.35, "c": 0.31}}, "ground_state": {"method": "r²SCAN", "program": "dft", "energy_above_hull_meV_per_atom": 0, "magnetic_order": "none"}, "notes_on_the_results": {"notes": ["If it's really a metal, free electrons largely hide the infrared lines.", "A separate calculation of its harmonic spectrum, by frozen waves, found no imaginary mode at its own wavevectors."]}, "run_times": {"this_property": ["r²SCAN relaxation in a fixed cell, 7 runs (5 atoms, 864 k-points): from 21 s (2 steps) to 34 s (4 steps) on 4 vCPUs (AMD EPYC), summing to 3.0 min.", "r²SCAN DFPT Γ-point phonons with their ground state, 3 runs (5 atoms, 864 k-points): 5.3 to 6.2 min each on 16 vCPUs (AMD EPYC), summing to 17 min.", "Together these used 4.8 vCPU-hours."]}}